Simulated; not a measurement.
{"formula": "Co2TiGe", "space_group": "P6_3/mmc", "property": "relaxed structure and formation energy", "method": {"name": "r²SCAN", "program": "dft", "known_error": "On magnetic metals in our tests, it missed measured formation enthalpies by 0.08 eV per atom and volumes by 2% on average. Its competing phases and elements may have used any of our builds. Put on one zero, their energies agreed within 0.13 meV per atom in nine of ten, but about one magnetic run in fifty ended in another state."}, "notes": ["A learned potential took the relaxation's first steps, and DFT finished it. No distortion of lower symmetry was looked for, except any that an order of spins or orbitals brings, so the crystal may be unstable against one.", "The hull is built from a list of measured and predicted phases of these elements, in the same method. Most of those were relaxed by a learned potential and then loosely by DFT, which in a few left the potential's cell as it was.", "In our tests the cohesive energies of 22 transition metals missed by 0.4 eV per atom on average, and a compound carries its elements' errors in proportion.", "The states at the Fermi level are averaged over about 0.1 eV.", "r²SCAN puts the magnetic metals Cr, Fe and Co too low in energy beside many of their compounds, so one that has been made can seem unstable, most of all where that element is among its competing phases. In our tests, the formation energies of CoSb, Co₂P, Zr₂Co, HfCo₂, FeGe, FeSi and Cr₃Si lay about 0.1 to 0.2 eV per atom above measured ones, but those of Pt's alloys with Cr or Fe (CrPt₃, FePt, FePt₃ and Fe₃Pt) lay about as far below.", "r²SCAN can give a metal moments that are too large, or that the real one lacks, and can choose the wrong order."], "caution": "Some of these results are doubtful; see the notes after them.", "structure": {"cell": {"a": 3.964, "c": 7.661}, "sites": [["Co", "4f", "1/3", "2/3", 0.5971], ["Ti", "2c", "1/3", "2/3", 0.25], ["Ge", "2a", 0, 0, 0]], "relaxed_in": "r²SCAN", "before_relaxation": {"source": "a calculated one from the Open Quantum Materials Database", "space_group": "P6_3/mmc", "cell": {"a": 3.932, "c": 7.737}, "sites": [["Co", "4f", "1/3", "2/3", 0.5937], ["Ti", "2c", "1/3", "2/3", 0.25], ["Ge", "2a", 0, 0, 0]]}}, "values": {"formation_energy_eV_per_atom": -0.344, "energy_above_hull_meV_per_atom": 159, "cohesive_energy_eV_per_atom": 4.85, "band_gap_eV": 0.0, "states_at_fermi_level_per_eV_per_atom": 0.37, "unenhanced_sommerfeld_coefficient_mJ_per_K2_per_mol_of_atoms": 0.88, "density_g_per_cm3": 7.59, "volume_Å3_per_atom": 13.03, "magnetic_order": "antiferromagnetic", "kind_of_order_is_decided_in_this_method": true, "net_moment_μB_per_formula_unit": 0.0, "dimensions_of_bonding": 3, "is_polar": false, "nearest_neighbours_Å": {"Co–Co": 2.34, "Co–Ge": 2.41, "Co–Ti": 2.57}, "neighbours": {"Co": "4 Co (1 at 2.34 and 3 at 2.73 Å), 3 Ge at 2.41 Å and 4 Ti (3 at 2.57 and 1 at 2.66 Å)", "Ti": "8 Co (6 at 2.57 and 2 at 2.66 Å) and 6 Ge at 2.98 Å", "Ge": "6 Co at 2.41 Å and 6 Ti at 2.98 Å"}, "shortest_distances_of_other_pairs_Å": {"Ge–Ge": 3.83, "Ti–Ti": 3.96}, "lowest_mixture_of_other_formulas": [{"formula": "Ti2Co3Ge2", "space_group": "R3m", "share_of_atoms": 0.875, "formation_energy_eV_per_atom": -0.518, "structure_is_by_analogy": true}, {"formula": "Co", "share_of_atoms": 0.125}], "energy_above_that_mixture_meV_per_atom": 109}, "measured": ["Measured on Co2TiGe (Fm-3m): formation enthalpy -237.2 kJ/mol, or -0.6146 eV/atom (powder, 298 K, high-temperature direct synthesis calorimetry).", "Measured on TiCo2Ge (Fm-3m): formation enthalpy -237 kJ/mol, or -0.615 eV per atom (give or take 0.039, at 298 K, by direct synthesis calorimetry).", "Measured on TiCo2Ge (Fm-3m): formation enthalpy -237 kJ/mol (give or take 0.039, at 298 K, by direct synthesis calorimetry).", "Measured on TiCo2Ge (Fm-3m): net moment 0.497 μB/atom (roughly, at 2 K, by SQUID magnetometry, on a polycrystal).", "Measured on Co2TiGe (phase not stated): saturation moment per atom 0.485 μB (at 4.2 or 5 K).", "Measured on Co2TiGe (phase not stated): saturation moment per atom 0.485 μB (5 K, SQUID magnetometry)."], "notes_on_the_results": {"notes": ["The formation energy is relative to ferromagnetic fcc Co (lower in r²SCAN than its usual form), ω-Ti (lower in r²SCAN than its usual form) and diamond Ge.", "The crystal lies 159 meV per atom above another structure of this formula, one from the Materials Project in space group Fm-3m. That structure has a formation energy of −0.504 eV per atom and 12.2 Å³ per atom, and is listed with 4 atoms in its primitive cell. On its own mesh of k-points, that structure's gap is zero in r²SCAN. The Materials Project or the COD lists a sample in that space group.", "In its magnetic order, a distortion strains the crystal by up to 0.6% and shifts atoms by up to 0.02 Å, which is averaged out in the structure that is given."]}, "run_times": {"relaxation_and_ground_state": ["The learned potential PET-OMat, first guess at the structure, which DFT may not use (8 atoms): 11 s on 4 vCPUs (AMD EPYC).", "r²SCAN single point, 8 runs (8 atoms): from 8 s (108 k-points, spin-polarised) to 30 s (1,029 k-points, spin-polarised) on 4 vCPUs (Intel Xeon), summing to 2.2 min.", "r²SCAN single point, 4 runs (16 atoms, spin-polarised): from 10 s (250 k-points, light settings) to 31 s (450 k-points) on 16 vCPUs (Intel Xeon), summing to 78 s.", "r²SCAN relaxation, 4 runs (spin-polarised): from 17 s (8 atoms, 500 k-points, 6 steps) to 1.7 min (16 atoms, 200 k-points, 8 steps) on 16 vCPUs, summing to 3.0 min.", "r²SCAN relaxation (8 atoms, 500 k-points, 6 steps): 17 s on 4 vCPUs (Intel Xeon).", "r²SCAN single point, 2 runs (8 atoms, 405 k-points, spin-polarised, light settings): 30 to 82 s each on 4 vCPUs (Intel Xeon).", "r²SCAN single point, 2 runs (16 atoms, 250 k-points, spin-polarised, light settings): 32 to 94 s each on 16 vCPUs.", "r²SCAN single point with band energies (16 atoms, 450 k-points, bands at 210 k-points, spin-polarised): 1.8 min on 16 vCPUs (Intel Xeon).", "Together these used 2.5 vCPU-hours."]}}